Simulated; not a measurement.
{"formula": "KAc(NH2)4", "space_group": "C2/c", "property": "spin–orbit splittings at the band edges", "method": {"name": "r²SCAN with spin–orbit coupling", "program": "dft", "known_error": "In our tests on 11 semiconductors with no atom heavier than tellurium, r²SCAN's split-off energies were typically 5% under the measured ones (in Carrier and Wei, arXiv:cond-mat/0403409), while its gaps are usually too narrow, and its spin splittings have had only one test against measurement (Sakano et al., arXiv:1205.3005)."}, "notes": ["The bands, and so the gap, were made self-consistent with spin–orbit coupling, with no atom moved.", "The crystal has an inversion, which with time reversal keeps every level twofold, so no band's spins are split.", "Coordinates of k are in the reciprocal axes of the conventional cell.", "The remaining notes are on the crystal's structure and ground state.", "The gap in r²SCAN is typically 20 to 30% too narrow, by our tests."], "values": {"r²SCAN_gap_without_the_coupling_eV": 2.86, "r²SCAN_gap_with_the_coupling_eV": 2.83, "valence_top_at": "zone-boundary point k = (0, 1, 0)", "conduction_bottom_at": "Γ", "valence_spin_splitting_meV": 0, "valence_spin_splitting_coefficient_α_eV_Å": 0, "conduction_spin_splitting_meV": 0, "conduction_spin_splitting_coefficient_α_eV_Å": 0}, "structure": {"cell": {"a": 7.516, "b": 17.43, "c": 6.501, "beta": 122.41}, "sites": [["K", "4e", 0, 0.1943, 0.25], ["Ac", "4e", 0, 0.4283, 0.25], ["N", "8f", 0.2343, 0.3244, 0.2289], ["N", "8f", 0.2264, 0.4491, 0.7259], ["H", "8f", 0.1125, 0.1691, 0.7201], ["H", "8f", 0.1259, 0.0279, 0.1894], ["H", "8f", 0.1677, 0.2999, 0.0602], ["H", "8f", 0.2298, 0.4144, 0.8549]], "relaxed_in": "r²SCAN", "starting_structure": "a guess, made by putting other elements into another crystal's structure, and relaxing or resizing it with learned potentials"}, "ground_state": {"method": "r²SCAN", "program": "dft", "energy_above_hull_meV_per_atom": 0, "magnetic_order": "none"}, "notes_on_the_results": {"notes": ["Without the coupling, neither edge is a threefold level that lies clear of the other bands, so no split-off energy is given."]}, "run_times": {"this_property": ["r²SCAN+SOC single point with band energies (28 atoms, 24 k-points, with a search for the band edges over many further k-points): 6.0 min on 16 vCPUs (Intel Xeon)."]}}